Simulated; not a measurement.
{"material": "amorphous SiO₂/largely crystalline HfO₂ with an oxide layer of 75% Mg and 25% W", "family": "dipole layers between amorphous silica and largely crystalline hafnia", "design": {"dopant": "Mg", "codopant": "W", "share": 25}, "added_cations_1e14_per_cm2": {"Mg": 5.44, "W": 1.81}, "method": "Learned potentials made this structure. NEP89 quenched the two films, and PET-MAD relaxed them, and then, with every mass set to 25 u, melted the middle of the stack at 5000 K, held it at 3200 K for 4.5 ps, cooled it to 1400 K in 9 ps and then to 100 K, and relaxed it. r²SCAN at 500 eV (PAW, Γ point, dipole correction) then relaxed it for up to 12 steps, towards 0.12 eV/Å. Atoms tagged 0 stayed where the potentials put them, and those tagged 2 moved as one body. The undoped stacks' and crystalline oxides' values were calculated beforehand in the DFT code, with the same PAW files. A threshold shift is the vacuum step of a blank, which is the same stack with a layer of HfO₂, less this stack's.", "check_against_measurements": "This method missed its check: for six elements, differences between mean shifts were 0.32 V off, where 0.25 was allowed and predicting no change gives 0.44. That supports a large change's direction, and not its size. The other quantities are unchecked. No measured shift was compared for W.", "limits": "There is no silicon channel, gate metal or fixed charge, and the layer was put at the interface by hand. The potentials have no explicit long-range electrostatics. PET-MAD's energies favour large dipoles more than r²SCAN's do, so it probably exaggerates differences between layers. The slab's free faces can set its gap. The melt's height is fixed by an assumed volume for each oxide, which the added thickness mostly repeats.", "note": "This is one small glass. Its step scatters from glass to glass by 0.6 to 1.2 V, depending on the layer, so only the mean of many is a prediction. A state's shares are as the DFT code divides it among the atoms, and another division would give other shares.", "zero_of_the_shifts": "The blank only adds HfO₂ to HfO₂, which should shift nothing, yet its vacuum step lies 0.26 ± 0.05 V from that of the stack with no layer, for an unknown cause. So the zero of these shifts is unsure by about that much, and those from the blank were mostly more negative than the measured ones. This layer's mean shift is negative from the blank and positive from the stack with no layer, so the calculation doesn't show which way it moves a threshold.", "threshold_shift_of_all_cells_V": {"mean": -0.252, "standard_error": 0.067, "cells": 127, "mean_from_the_stack_with_no_layer": 0.016}, "r2SCAN": {"vacuum_step_hafnia_less_silica_eV": -0.277, "slab_gap_eV": 3.448, "highest_filled_state_shares": {"O": 0.96, "Si": 0.0, "Hf": 0.04, "Mg": 0.0, "W": 0.0}, "lowest_empty_state_shares": {"O": 0.4, "Si": 0.01, "Hf": 0.02, "Mg": 0.01, "W": 0.55}, "threshold_shift_V": -0.457, "largest_force_left_eV_per_angstrom": 0.08, "dopants": {"Mg": {"effective_coordination_number": 4.31, "oxygen_bond_angstrom": 2.013, "share_of_its_oxygens_on_Si": 0.26, "share_of_its_oxygens_on_Hf": 0.79}, "W": {"effective_coordination_number": 4.09, "oxygen_bond_angstrom": 1.803, "share_of_its_oxygens_on_Si": 0.11, "share_of_its_oxygens_on_Hf": 0.56}}, "Si_O_Si_bridges": 44, "oxygens_on_one_Si": 8, "O_O_bonds": 0}, "structure_from_the_learned_potentials": {"cell_angstrom": [10.5, 10.5, 29.0], "elements": "O O Si O O O O O O O Si O O O Si Si O O Si Si O O Si Si O O Si O Si Si O Si Si Si Si Si O Si Si O Si O Si O O O O O Si O O O O O O Si O O O O O O O Si O O Si O O O O O O Hf Hf Hf O O O Hf O O O O O Hf O O O Hf Hf Hf O O O Hf O O O O O Hf O O O O O O O Hf O O O O Hf O Hf O O Hf Hf O O O Hf O O O O O Hf O Hf Hf Hf Hf O Hf O O O Hf O Hf O Mg Mg Mg O O O O O O W O Mg Mg W O O Mg O O", "tags": "10100010110100101111011010000011100011111111101011110000100000100001011122112221211122111112122221211212212122121111121221112222222111121112222111111111111111111111", "positions_angstrom": [[8.499, 8.849, 10.272], [10.096, 2.97, 6.302], [0.854, 0.144, 11.55], [10.276, 7.886, 8.425], [8.275, 9.634, 7.782], [0.673, 5.413, 7.544], [8.305, 5.255, 10.418], [6.567, 9.819, 5.637], [1.172, 6.24, 10.003], [0.996, 1.719, 11.928], [7.968, 6.648, 6.651], [9.267, 7.36, 15.193], [10.433, 0.871, 7.847], [6.603, 4.826, 8.643], [8.596, 6.807, 13.84], [10.237, 1.318, 6.292], [4.58, 3.451, 13.666], [7.826, 3.068, 13.195], [6.957, 2.866, 11.794], [2.277, 5.378, 10.841], [8.426, 7.992, 5.795], [3.526, 2.268, 11.359], [9.024, 3.827, 14.0], [3.906, 7.888, 8.201], [3.452, 6.35, 11.359], [9.047, 0.356, 5.668], [1.273, 0.52, 8.678], [5.052, 3.951, 6.822], [8.095, 9.594, 6.169], [8.754, 8.41, 8.734], [6.15, 4.234, 11.367], [4.604, 7.457, 11.016], [3.132, 2.715, 9.86], [2.573, 0.771, 6.138], [4.541, 2.48, 7.272], [5.128, 10.182, 6.302], [2.162, 9.99, 12.281], [0.73, 3.262, 12.303], [8.645, 9.115, 11.898], [8.984, 7.659, 12.53], [6.7, 5.308, 10.207], [4.914, 8.31, 12.324], [4.381, 2.146, 12.716], [2.851, 4.296, 9.788], [1.254, 5.595, 15.635], [2.347, 10.496, 7.574], [5.897, 1.72, 12.193], [4.578, 6.407, 8.052], [9.013, 3.816, 10.167], [10.125, 3.76, 11.285], [5.976, 6.681, 10.565], [7.967, 2.6, 10.556], [7.896, 7.128, 8.22], [5.435, 1.147, 6.984], [3.135, 2.264, 6.476], [9.962, 4.317, 7.264], [7.475, 9.767, 12.767], [4.354, 2.448, 8.879], [2.32, 7.533, 7.962], [6.473, 6.124, 6.294], [8.878, 5.3, 6.541], [1.109, 0.936, 5.457], [4.131, 8.358, 9.74], [0.96, 6.769, 8.438], [9.624, 3.639, 8.711], [4.681, 8.892, 7.188], [5.628, 5.337, 7.445], [1.85, 1.92, 9.298], [3.78, 10.468, 5.378], [9.963, 10.089, 12.1], [4.694, 7.423, 19.968], [0.97, 10.163, 9.997], [5.77, 5.567, 21.611], [7.025, 2.065, 23.192], [4.351, 2.41, 15.639], [9.716, 2.004, 19.035], [8.493, 5.57, 21.798], [5.771, 2.066, 21.61], [5.733, 0.317, 23.567], [3.313, 5.609, 16.133], [5.731, 7.322, 23.567], [5.031, 9.325, 18.093], [8.845, 3.704, 15.596], [7.672, 9.022, 18.0], [0.478, 3.818, 23.559], [9.61, 7.318, 22.085], [2.287, 9.884, 18.676], [1.813, 7.528, 19.423], [4.364, 0.736, 19.986], [5.479, 8.117, 14.216], [3.386, 7.967, 18.384], [7.027, 9.064, 23.192], [0.117, 2.101, 17.292], [3.246, 2.068, 21.807], [5.774, 9.063, 21.609], [9.608, 3.818, 22.084], [0.479, 0.317, 23.56], [9.943, 5.041, 17.696], [8.495, 9.067, 21.799], [7.012, 4.27, 18.742], [2.614, 7.469, 16.652], [4.357, 7.32, 22.097], [6.788, 0.276, 19.539], [8.175, 7.316, 23.615], [2.92, 3.818, 23.619], [4.197, 5.967, 17.933], [5.732, 3.82, 23.568], [7.892, 1.946, 18.123], [8.172, 3.818, 23.611], [1.77, 9.067, 23.192], [9.45, 3.754, 19.985], [0.478, 7.318, 23.56], [6.962, 6.601, 14.003], [2.195, 2.141, 18.937], [8.806, 5.538, 19.251], [2.651, 3.618, 16.209], [6.772, 0.189, 17.22], [0.521, 5.562, 21.603], [4.73, 3.728, 19.997], [1.771, 5.566, 23.191], [7.027, 5.568, 23.192], [9.628, 7.303, 19.891], [6.553, 9.238, 15.489], [1.397, 8.418, 14.323], [9.608, 0.319, 22.086], [3.243, 9.07, 21.806], [2.919, 0.318, 23.622], [3.244, 5.569, 21.805], [0.518, 2.066, 21.605], [8.174, 0.316, 23.614], [4.359, 0.319, 22.098], [7.116, 6.761, 19.322], [5.479, 5.497, 19.421], [6.384, 8.768, 19.525], [0.353, 8.814, 19.303], [4.36, 3.82, 22.095], [4.44, 6.439, 14.701], [0.418, 3.967, 16.345], [5.154, 1.844, 17.855], [0.52, 9.063, 21.605], [8.491, 2.067, 21.798], [1.772, 2.067, 23.191], [2.918, 7.318, 23.62], [6.135, 2.196, 19.566], [8.563, 0.172, 15.999], [5.684, 4.991, 14.202], [0.704, 7.469, 15.929], [10.459, 0.309, 16.396], [0.067, 3.232, 13.824], [1.833, 4.448, 12.147], [5.419, 4.156, 16.012], [9.932, 0.209, 19.812], [1.278, 0.482, 14.979], [3.892, 9.265, 14.828], [2.352, 9.863, 14.126], [6.275, 1.548, 15.603], [7.342, 0.315, 14.39], [7.129, 3.325, 16.752], [3.292, 0.912, 18.472], [9.141, 5.325, 13.489], [3.738, 1.186, 13.85], [8.572, 8.694, 16.362], [10.488, 8.925, 17.275], [3.291, 0.927, 16.63]]}, "structure_after_r2SCAN": {"cell_angstrom": [10.5, 10.5, 29.0], "elements": "O O Si O O O O O O O Si O O O Si Si O O Si Si O O Si Si O O Si O Si Si O Si Si Si Si Si O Si Si O Si O Si O O O O O Si O O O O O O Si O O O O O O O Si O O Si O O O O O O Hf Hf Hf O O O Hf O O O O O Hf O O O Hf Hf Hf O O O Hf O O O O O Hf O O O O O O O Hf O O O O Hf O Hf O O Hf Hf O O O Hf O O O O O Hf O Hf Hf Hf Hf O Hf O O O Hf O Hf O Mg Mg Mg O O O O O O W O Mg Mg W O O Mg O O", "tags": "10100010110100101111011010000011100011111111101011110000100000100001011122112221211122111112122221211212212122121111121221112222222111121112222111111111111111111111", "positions_angstrom": [[8.498, 8.846, 10.254], [10.096, 2.97, 6.302], [0.886, 0.056, 11.538], [10.276, 7.886, 8.425], [8.275, 9.634, 7.782], [0.673, 5.413, 7.544], [8.298, 5.205, 10.433], [6.567, 9.819, 5.637], [1.152, 6.231, 10.0], [1.013, 1.628, 11.929], [7.968, 6.648, 6.651], [9.256, 7.177, 15.071], [10.433, 0.871, 7.847], [6.603, 4.826, 8.643], [8.571, 6.659, 13.717], [10.237, 1.318, 6.292], [4.601, 3.314, 13.586], [7.827, 2.872, 13.094], [6.926, 2.753, 11.704], [2.252, 5.36, 10.834], [8.426, 7.992, 5.795], [3.475, 2.232, 11.324], [8.986, 3.681, 13.907], [3.906, 7.888, 8.201], [3.426, 6.334, 11.348], [9.047, 0.356, 5.668], [1.273, 0.52, 8.678], [5.052, 3.951, 6.822], [8.095, 9.594, 6.169], [8.754, 8.41, 8.734], [6.144, 4.161, 11.344], [4.586, 7.43, 11.007], [3.115, 2.713, 9.837], [2.573, 0.771, 6.138], [4.541, 2.48, 7.272], [5.128, 10.182, 6.302], [2.216, 9.882, 12.192], [0.732, 3.175, 12.272], [8.68, 9.032, 11.876], [8.988, 7.542, 12.436], [6.693, 5.268, 10.22], [4.886, 8.304, 12.299], [4.376, 2.022, 12.637], [2.842, 4.294, 9.77], [1.24, 5.422, 15.438], [2.347, 10.496, 7.574], [5.859, 1.602, 12.036], [4.578, 6.407, 8.052], [8.989, 3.763, 10.154], [10.099, 3.611, 11.259], [5.954, 6.633, 10.583], [7.923, 2.544, 10.446], [7.896, 7.128, 8.22], [5.435, 1.147, 6.984], [3.135, 2.264, 6.476], [9.962, 4.317, 7.264], [7.496, 9.678, 12.711], [4.354, 2.448, 8.879], [2.32, 7.533, 7.962], [6.473, 6.124, 6.294], [8.878, 5.3, 6.541], [1.109, 0.936, 5.457], [4.134, 8.349, 9.736], [0.96, 6.769, 8.438], [9.624, 3.639, 8.711], [4.681, 8.892, 7.188], [5.628, 5.337, 7.445], [1.828, 1.933, 9.271], [3.78, 10.468, 5.378], [10.013, 9.973, 12.104], [4.686, 7.231, 19.811], [0.968, 10.135, 9.968], [5.762, 5.382, 21.44], [7.016, 1.88, 23.022], [4.367, 2.259, 15.552], [9.786, 1.847, 18.906], [8.485, 5.384, 21.627], [5.762, 1.881, 21.44], [5.724, 0.131, 23.397], [3.292, 5.455, 15.994], [5.723, 7.137, 23.396], [5.015, 9.129, 17.95], [8.793, 3.576, 15.492], [7.676, 8.834, 17.867], [0.47, 3.633, 23.388], [9.601, 7.132, 21.915], [2.268, 9.703, 18.495], [1.813, 7.358, 19.302], [4.353, 0.531, 19.829], [5.472, 8.0, 14.17], [3.369, 7.783, 18.243], [7.018, 8.879, 23.022], [0.12, 1.954, 17.134], [3.237, 1.883, 21.636], [5.765, 8.877, 21.438], [9.599, 3.632, 21.914], [0.47, 0.132, 23.389], [9.953, 4.907, 17.54], [8.486, 8.881, 21.628], [7.008, 4.086, 18.598], [2.567, 7.282, 16.522], [4.349, 7.135, 21.926], [6.777, 0.097, 19.362], [8.166, 7.13, 23.445], [2.911, 3.632, 23.448], [4.176, 5.802, 17.781], [5.723, 3.635, 23.397], [7.927, 1.789, 18.027], [8.164, 3.632, 23.44], [1.761, 8.881, 23.022], [9.449, 3.588, 19.822], [0.469, 7.132, 23.389], [6.94, 6.484, 13.88], [2.156, 1.935, 18.825], [8.803, 5.366, 19.096], [2.651, 3.464, 16.074], [6.819, 0.035, 17.132], [0.512, 5.376, 21.432], [4.729, 3.544, 19.828], [1.763, 5.38, 23.02], [7.018, 5.382, 23.021], [9.613, 7.129, 19.723], [6.581, 9.091, 15.392], [1.439, 8.246, 14.17], [9.6, 0.133, 21.916], [3.234, 8.885, 21.636], [2.91, 0.133, 23.451], [3.235, 5.384, 21.634], [0.509, 1.88, 21.434], [8.166, 0.131, 23.443], [4.35, 0.133, 21.927], [7.102, 6.574, 19.146], [5.463, 5.313, 19.257], [6.366, 8.578, 19.366], [0.343, 8.627, 19.154], [4.351, 3.635, 21.925], [4.44, 6.308, 14.595], [0.414, 3.815, 16.185], [5.148, 1.656, 17.728], [0.511, 8.878, 21.434], [8.482, 1.881, 21.628], [1.763, 1.882, 23.02], [2.909, 7.132, 23.449], [6.154, 2.033, 19.419], [8.597, 0.022, 15.906], [5.683, 4.868, 14.124], [0.693, 7.294, 15.773], [10.487, 0.141, 16.298], [0.059, 3.137, 13.791], [1.786, 4.406, 12.112], [5.428, 4.013, 15.918], [9.946, 0.032, 19.638], [1.262, 0.306, 14.843], [3.896, 9.123, 14.831], [2.387, 9.705, 14.043], [6.298, 1.41, 15.501], [7.381, 0.192, 14.332], [7.141, 3.171, 16.644], [3.276, 0.732, 18.334], [9.064, 5.162, 13.345], [3.762, 1.031, 13.756], [8.589, 8.534, 16.238], [10.489, 8.736, 17.122], [3.266, 0.798, 16.494]]}, "run_times": ["melt and quench of 2 cells with the learned potential PET-MAD, 64 runs (164 atoms): 1,999 to 5,488 s each on 4 vCPUs (AMD EPYC, Intel Xeon).", "r²SCAN relaxation, 128 runs (164 atoms): 104 to 896 s each on 16 vCPUs (AMD EPYC, Intel Xeon).", "HSE06 single point, 4 runs (164 atoms): 408 to 715 s each on 16 vCPUs (AMD EPYC, Intel Xeon)."]}